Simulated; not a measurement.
{"material": "amorphous SiO₂/largely crystalline HfO₂ with an oxide layer of Li", "family": "dipole layers between amorphous silica and largely crystalline hafnia", "design": {"dopant": "Li", "codopant": null, "share": 50}, "added_cations_1e14_per_cm2": {"Li": 7.26}, "method": "Learned potentials made this structure. NEP89 quenched the two films, and PET-MAD relaxed them, and then, with every mass set to 25 u, melted the middle of the stack at 5000 K, held it at 3200 K for 4.5 ps, cooled it to 1400 K in 9 ps and then to 100 K, and relaxed it. r²SCAN at 500 eV (PAW, Γ point, dipole correction) then relaxed it for up to 12 steps, towards 0.12 eV/Å. Atoms tagged 0 stayed where the potentials put them, and those tagged 2 moved as one body. The undoped stacks' and crystalline oxides' values were calculated beforehand in the DFT code, with the same PAW files. A threshold shift is the vacuum step of a blank, which is the same stack with a layer of HfO₂, less this stack's.", "check_against_measurements": "This method missed its check: for six elements, differences between mean shifts were 0.32 V off, where 0.25 was allowed and predicting no change gives 0.44. That supports a large change's direction, and not its size. The other quantities are unchecked. No measured shift was compared for Li.", "limits": "There is no silicon channel, gate metal or fixed charge, and the layer was put at the interface by hand. The potentials have no explicit long-range electrostatics. PET-MAD's energies favour large dipoles more than r²SCAN's do, so it probably exaggerates differences between layers. The slab's free faces can set its gap. The melt's height is fixed by an assumed volume for each oxide, which the added thickness mostly repeats.", "note": "This is one small glass. Its step scatters from glass to glass by 0.6 to 1.2 V, depending on the layer, so only the mean of many is a prediction. A state's shares are as the DFT code divides it among the atoms, and another division would give other shares.", "zero_of_the_shifts": "The blank only adds HfO₂ to HfO₂, which should shift nothing, yet its vacuum step lies 0.26 ± 0.05 V from that of the stack with no layer, for an unknown cause. So the zero of these shifts is unsure by about that much, and those from the blank were mostly more negative than the measured ones.", "threshold_shift_of_all_cells_V": {"mean": -0.852, "standard_error": 0.079, "cells": 126, "mean_from_the_stack_with_no_layer": -0.586}, "r2SCAN": {"vacuum_step_hafnia_less_silica_eV": 1.884, "slab_gap_eV": 2.54, "highest_filled_state_shares": {"O": 0.95, "Si": 0.0, "Hf": 0.04, "Li": 0.0}, "lowest_empty_state_shares": {"O": 0.69, "Si": 0.24, "Hf": 0.01, "Li": 0.07}, "threshold_shift_V": -3.528, "largest_force_left_eV_per_angstrom": 0.088, "dopants": {"Li": {"effective_coordination_number": 3.01, "oxygen_bond_angstrom": 1.972, "share_of_its_oxygens_on_Si": 0.74, "share_of_its_oxygens_on_Hf": 0.39}}, "Si_O_Si_bridges": 41, "oxygens_on_one_Si": 15, "O_O_bonds": 0}, "structure_from_the_learned_potentials": {"cell_angstrom": [10.5, 10.5, 27.0], "elements": "O Si Si O O Si Si O O Si O O Si O O O O O Si O O O O O O O O O Si O O Si O O O Si Si O O O Si O O O Si O O Si O O Si Si Si O Si O O O O Si O O Si Si Si O Si Si O O O O O O Hf O Hf Hf O O O O Hf Hf O Hf O O O O O O Hf Hf O O Hf Hf O O Hf O O Hf Hf O O O O Hf Hf O O Hf O O Hf O O O O O Hf O O Hf O Hf O Hf O O O O Hf O O O Hf O O O O Hf O Li Li Li Li Li Li Li O O O Li", "tags": "011101000001011010001111010101010000000011110111101000111001010111011001112211222121221112221211221122122221111211211122121212111222221211221121111111111111", "positions_angstrom": [[0.079, 10.281, 7.473], [7.857, 3.522, 12.343], [7.483, 6.077, 10.479], [0.672, 3.641, 9.617], [1.404, 2.57, 7.269], [7.275, 3.536, 8.845], [5.028, 10.358, 6.837], [2.867, 2.865, 5.159], [10.083, 4.404, 7.493], [9.795, 4.608, 5.881], [2.537, 8.238, 8.242], [8.665, 2.98, 9.437], [1.362, 2.436, 5.648], [8.595, 9.357, 11.617], [2.823, 0.258, 9.525], [9.0, 10.304, 5.314], [8.909, 6.931, 10.295], [5.268, 10.115, 8.416], [1.043, 3.939, 8.069], [8.203, 4.44, 5.53], [8.566, 9.248, 9.043], [6.438, 7.258, 10.786], [0.992, 1.919, 11.311], [0.318, 8.788, 9.989], [4.459, 1.349, 6.534], [9.42, 8.315, 13.664], [0.972, 0.906, 5.257], [4.291, 8.708, 10.389], [0.024, 10.211, 5.836], [5.25, 4.794, 13.415], [4.045, 9.175, 6.304], [5.442, 2.281, 10.964], [6.815, 3.069, 7.313], [0.403, 8.743, 5.314], [2.076, 5.134, 7.674], [9.358, 0.05, 8.525], [3.682, 5.298, 7.896], [0.218, 3.483, 5.121], [10.279, 6.094, 5.432], [7.656, 1.917, 5.194], [5.262, 8.119, 11.572], [6.246, 7.056, 14.295], [7.528, 4.972, 11.642], [4.082, 2.937, 11.513], [0.621, 7.326, 6.054], [3.992, 5.409, 9.457], [6.686, 2.426, 12.016], [4.305, 10.241, 9.744], [5.195, 0.721, 10.686], [2.228, 7.192, 5.844], [9.195, 8.556, 10.377], [4.264, 2.882, 6.005], [7.805, 0.562, 6.059], [8.265, 0.832, 7.604], [10.108, 2.505, 10.409], [5.961, 3.102, 9.669], [7.431, 5.231, 9.045], [6.435, 10.212, 6.055], [4.238, 3.925, 7.262], [4.882, 6.344, 13.808], [4.31, 6.599, 7.143], [1.439, 6.518, 9.97], [3.308, 7.849, 6.853], [0.196, 8.257, 14.696], [1.153, 7.71, 8.998], [10.061, 0.963, 9.662], [7.058, 3.302, 5.742], [8.669, 9.736, 13.246], [4.395, 6.933, 12.304], [5.545, 3.432, 5.126], [0.199, 7.421, 7.639], [9.364, 3.068, 11.807], [10.134, 7.061, 18.199], [9.359, 1.734, 16.137], [4.311, 3.588, 20.353], [0.43, 3.591, 21.828], [4.42, 8.878, 17.366], [1.931, 5.108, 14.775], [5.727, 5.343, 19.87], [3.197, 5.338, 20.065], [2.871, 0.087, 21.876], [7.398, 9.659, 14.28], [6.975, 1.837, 21.454], [10.182, 5.344, 17.053], [8.448, 5.338, 20.066], [6.976, 8.837, 21.454], [9.846, 8.62, 16.06], [0.774, 6.772, 14.7], [8.455, 6.124, 16.325], [8.12, 7.086, 21.878], [5.68, 3.591, 21.826], [5.724, 1.841, 19.868], [9.768, 2.407, 14.426], [1.726, 8.836, 21.455], [9.32, 0.672, 13.381], [9.798, 3.7, 18.12], [1.726, 5.337, 21.456], [4.313, 7.088, 20.355], [1.236, 9.421, 14.318], [8.02, 3.53, 13.934], [1.726, 1.837, 21.454], [0.43, 0.091, 21.827], [1.25, 1.809, 14.187], [9.563, 3.588, 20.354], [9.562, 7.09, 20.354], [0.429, 7.092, 21.83], [0.475, 1.842, 19.87], [5.749, 4.883, 16.569], [9.926, 0.011, 18.228], [7.62, 7.776, 15.554], [3.802, 5.136, 17.306], [3.198, 8.837, 20.066], [1.793, 5.387, 16.876], [5.507, 3.684, 15.053], [8.121, 0.087, 21.876], [3.543, 3.843, 15.445], [5.434, 0.07, 14.139], [4.237, 9.763, 15.456], [2.871, 7.085, 21.878], [3.197, 1.84, 20.065], [4.174, 6.989, 18.135], [8.448, 8.839, 20.066], [2.348, 0.241, 15.25], [2.872, 3.587, 21.879], [1.713, 1.315, 16.794], [9.562, 0.089, 20.352], [2.233, 9.078, 16.937], [2.388, 2.391, 12.618], [4.414, 0.063, 18.245], [4.311, 0.089, 20.353], [5.679, 0.092, 21.826], [0.477, 5.342, 19.871], [8.448, 1.839, 20.064], [5.679, 7.091, 21.829], [0.463, 8.828, 17.788], [0.476, 8.841, 19.87], [0.123, 4.16, 15.284], [3.59, 0.932, 13.592], [6.976, 5.337, 21.455], [5.726, 8.841, 19.871], [1.99, 4.339, 12.853], [5.889, 1.752, 15.058], [8.122, 3.587, 21.878], [0.08, 1.821, 17.688], [3.628, 6.408, 14.819], [1.825, 0.81, 8.157], [6.752, 5.48, 18.135], [1.231, 0.155, 10.573], [4.914, 1.835, 18.131], [4.378, 4.838, 11.284], [3.324, 6.971, 10.126], [1.393, 5.045, 11.066], [4.125, 3.543, 18.283], [6.345, 8.456, 16.793], [5.587, 9.314, 12.534], [9.363, 5.924, 8.588]]}, "structure_after_r2SCAN": {"cell_angstrom": [10.5, 10.5, 27.0], "elements": "O Si Si O O Si Si O O Si O O Si O O O O O Si O O O O O O O O O Si O O Si O O O Si Si O O O Si O O O Si O O Si O O Si Si Si O Si O O O O Si O O Si Si Si O Si Si O O O O O O Hf O Hf Hf O O O O Hf Hf O Hf O O O O O O Hf Hf O O Hf Hf O O Hf O O Hf Hf O O O O Hf Hf O O Hf O O Hf O O O O O Hf O O Hf O Hf O Hf O O O O Hf O O O Hf O O O O Hf O Li Li Li Li Li Li Li O O O Li", "tags": "011101000001011010001111010101010000000011110111101000111001010111011001112211222121221112221211221122122221111211211122121212111222221211221121111111111111", "positions_angstrom": [[0.079, 10.281, 7.473], [7.99, 3.437, 12.322], [7.606, 5.966, 10.418], [0.725, 3.597, 9.607], [1.404, 2.57, 7.269], [7.364, 3.458, 8.834], [5.028, 10.358, 6.837], [2.867, 2.865, 5.159], [10.083, 4.404, 7.493], [9.795, 4.608, 5.881], [2.537, 8.238, 8.242], [8.749, 2.905, 9.432], [1.362, 2.436, 5.648], [8.547, 9.263, 11.501], [2.884, 0.169, 9.693], [9.0, 10.304, 5.314], [8.996, 6.856, 10.174], [5.268, 10.115, 8.416], [1.043, 3.939, 8.069], [8.203, 4.44, 5.53], [8.605, 9.2, 8.968], [6.537, 7.125, 10.641], [1.109, 1.823, 11.241], [0.346, 8.748, 9.973], [4.459, 1.349, 6.534], [9.75, 8.181, 13.304], [0.972, 0.906, 5.257], [4.389, 8.59, 10.362], [0.024, 10.211, 5.836], [5.462, 4.581, 13.227], [4.045, 9.175, 6.304], [5.607, 2.139, 10.938], [6.815, 3.069, 7.313], [0.403, 8.743, 5.314], [2.076, 5.134, 7.674], [9.358, 0.05, 8.525], [3.682, 5.298, 7.896], [0.218, 3.483, 5.121], [10.279, 6.094, 5.432], [7.656, 1.917, 5.194], [5.405, 7.963, 11.488], [6.565, 6.79, 14.058], [7.726, 4.884, 11.587], [4.239, 2.771, 11.443], [0.621, 7.326, 6.054], [4.008, 5.368, 9.45], [6.868, 2.307, 11.957], [4.38, 10.146, 9.797], [5.375, 0.571, 10.692], [2.228, 7.192, 5.844], [9.222, 8.484, 10.299], [4.264, 2.882, 6.005], [7.805, 0.562, 6.059], [8.265, 0.832, 7.604], [10.22, 2.435, 10.41], [6.066, 2.982, 9.641], [7.514, 5.142, 8.982], [6.435, 10.212, 6.055], [4.238, 3.925, 7.262], [5.146, 6.123, 13.677], [4.31, 6.599, 7.143], [1.479, 6.479, 9.974], [3.308, 7.849, 6.853], [0.498, 8.004, 14.352], [1.186, 7.67, 9.004], [10.117, 0.906, 9.656], [7.058, 3.302, 5.742], [8.862, 9.563, 13.115], [4.556, 6.77, 12.22], [5.545, 3.432, 5.126], [0.199, 7.421, 7.639], [9.508, 2.996, 11.809], [10.377, 6.665, 17.986], [9.642, 1.417, 15.924], [4.625, 3.14, 20.117], [0.743, 3.143, 21.592], [4.67, 8.457, 17.163], [2.202, 4.93, 14.612], [6.04, 4.895, 19.635], [3.51, 4.89, 19.829], [3.184, -0.362, 21.64], [7.677, 9.399, 14.219], [7.288, 1.389, 21.218], [10.429, 4.931, 16.932], [8.762, 4.89, 19.83], [7.289, 8.388, 21.218], [10.156, 8.151, 15.761], [1.146, 6.566, 14.138], [8.697, 5.734, 16.181], [8.434, 6.638, 21.642], [5.994, 3.143, 21.59], [6.037, 1.393, 19.632], [10.001, 2.209, 14.278], [2.039, 8.387, 21.219], [9.493, 0.517, 13.173], [10.084, 3.249, 17.919], [2.039, 4.889, 21.22], [4.626, 6.64, 20.119], [1.508, 9.228, 14.092], [8.116, 3.385, 13.914], [2.039, 1.389, 21.218], [0.743, -0.358, 21.591], [1.459, 1.576, 14.065], [9.876, 3.14, 20.118], [9.875, 6.641, 20.118], [0.742, 6.644, 21.594], [0.788, 1.394, 19.634], [5.998, 4.586, 16.39], [10.208, -0.444, 17.957], [7.918, 7.403, 15.417], [4.048, 4.725, 17.154], [3.512, 8.389, 19.83], [2.015, 5.136, 16.67], [5.804, 3.432, 14.868], [8.434, -0.362, 21.64], [3.799, 3.612, 15.223], [5.706, -0.164, 14.062], [4.517, 9.449, 15.29], [3.184, 6.636, 21.642], [3.511, 1.391, 19.829], [4.441, 6.574, 17.93], [8.761, 8.39, 19.83], [2.649, -0.048, 15.104], [3.185, 3.139, 21.643], [2.012, 1.008, 16.634], [9.875, -0.36, 20.117], [2.497, 8.707, 16.698], [2.58, 2.19, 12.536], [4.705, -0.358, 18.008], [4.624, -0.36, 20.117], [5.992, -0.356, 21.59], [0.79, 4.894, 19.635], [8.761, 1.391, 19.828], [5.992, 6.643, 21.593], [0.744, 8.396, 17.554], [0.789, 8.393, 19.634], [0.35, 3.971, 15.066], [3.852, 0.723, 13.491], [7.29, 4.889, 21.219], [6.04, 8.393, 19.635], [2.223, 4.137, 12.698], [6.142, 1.498, 15.003], [8.435, 3.139, 21.642], [0.349, 1.387, 17.511], [3.935, 6.203, 14.733], [1.733, 0.89, 8.495], [7.048, 5.098, 17.939], [1.256, -0.046, 10.765], [5.279, 1.397, 17.885], [4.368, 4.661, 11.275], [3.343, 6.844, 10.308], [1.358, 5.017, 11.165], [4.424, 3.093, 18.03], [6.609, 8.032, 16.608], [5.832, 9.128, 12.433], [9.314, 6.008, 8.427]]}, "run_times": ["melt and quench of 2 cells with the learned potential PET-MAD, 64 runs (156 atoms): 1,979 to 5,468 s each on 4 vCPUs (AMD EPYC, Intel Xeon).", "r²SCAN relaxation, 126 runs (156 atoms): 79 to 797 s each on 16 vCPUs (AMD EPYC, Intel Xeon).", "HSE06 single point, 4 runs (156 atoms): 360 to 636 s each on 16 vCPUs (AMD EPYC, Intel Xeon)."]}